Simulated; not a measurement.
{"formula": "Ni2MnSbO6", "space_group": "P1", "property": "orbital make-up of the electronic states", "method": {"name": "r²SCAN+U (U = 2.4 eV on Ni and 1.7 eV on Mn), with Löwdin's projections of the states", "program": "our DFT code", "known_error": "In our tests on eleven compounds of Cr to Ni, VASP's U, which acts on other orbitals than our DFT code's, gave the d states 1 to 9 points more of the valence edge, in one made the lowest empty state another band's, and moved the d states' centre up by up to 0.4 eV and the anion's p down by up to 0.6 in the five where those were compared, while another choice of orbitals often changes a share by 10 to 60% of itself."}, "notes": ["Our DFT code projects the states on free atoms' orbitals, made orthogonal by Löwdin's method, and our own script averages over energy, so counts and shares are approximate.", "A shell's centre is the mean energy of the middle 80% of its filled states, over all its element's atoms, and its marks are the means around their 10% and 90% points. Its count includes its share of the bonds, so a formally empty shell has one too.", "What a shell has below the lowest energy that is counted, as in the 2s bands of N, O and F, is left out, so its count can be short.", "Energies are from the valence-band top, and states are counted down to −12 eV, or −17 for Sb 5s. A shell may have gaps between its marks, so its centre is a mean and needn't be a level. Weight in a distant band can pull a mark far out, and the centre too.", "The U lowers the filled states of the shell that it acts on and raises the empty ones, so these figures depend on its size.", "The shares of the highest filled and the lowest empty state are means over any states that are degenerate with them. Those within 0.3 eV can differ, since a flatter band nearby can outweigh that state.", "The rest of the states lies in shells that aren't named, such as most elements' outer s, or in no orbital, as between the atoms. Most metals' empty p shells aren't projected on, so their neighbours' counts and shares take in part of that weight.", "These states are calculated without spin–orbit coupling, which would split Sb 5p.", "The remaining notes are on the crystal's structure and ground state.", "In our tests on oxides, the gap in r²SCAN with a U missed measured ones by 0.5 eV on average, and was about as often too wide as too narrow.", "r²SCAN+U can choose the wrong magnetic order, or give one to a crystal that really has none."], "caution": "The crystal's structure or ground state is in some doubt; see the notes after the results.", "values": {"filled_shells": {"Ni 3d": {"electrons_per_atom": 8.2, "centre_eV": -2.99, "lower_mark_eV": -5.7, "upper_mark_eV": -1.2}, "Mn 3d": {"electrons_per_atom": 4.9, "centre_eV": -3.78, "lower_mark_eV": -6.1, "upper_mark_eV": -1.2}, "Sb 5s": {"electrons_per_atom": 0.7, "centre_eV": -8.92, "lower_mark_eV": -9.3, "upper_mark_eV": -4.9}, "Sb 5p": {"electrons_per_atom": 1.1, "centre_eV": -5.8, "lower_mark_eV": -6.9, "upper_mark_eV": -2.7}, "O 2p": {"electrons_per_atom": 5.1, "centre_eV": -3.65, "lower_mark_eV": -6.6, "upper_mark_eV": -1.2}}, "shares_within_0.3_eV_of_the_valence_band_top_percent": {"O 2p": 56, "Mn 3d": 30, "Ni 3d": 9, "Sb 5p": 1, "the rest": 4}, "shares_within_0.3_eV_of_the_conduction_band_bottom_percent": {"Mn 3d": 51, "O 2p": 37, "Ni 3d": 3, "Sb 5p": 1, "Sb 5s": 1, "the rest": 6}, "shares_of_the_highest_filled_state_percent": {"O 2p": 58, "Mn 3d": 32, "Ni 3d": 6, "the rest": 3}, "shares_of_the_lowest_empty_state_percent": {"Mn 3d": 48, "O 2p": 37, "Sb 5s": 4, "Ni 3d": 3, "Sb 5p": 1, "the rest": 7}, "other_spins_edge_below_the_valence_band_top_eV": 0.47, "other_spins_edge_above_the_conduction_band_bottom_eV": 1.54, "top_and_bottom_have_opposite_spins": false}, "structure": {"cell": {"a": 5.043, "b": 5.126, "c": 5.401, "alpha": 62.68, "beta": 89.71, "gamma": 61.68}, "sites": [["Ni", "1a", 0, 0, 0], ["Ni", "1a", 0.4916, 0.0123, 0.4902], ["Mn", "1a", 0.2902, 0.4225, 0.884], ["Sb", "1a", 0.7953, 0.4123, 0.3935], ["O", "1a", 0.0828, 0.2347, 0.1799], ["O", "1a", 0.1891, 0.2351, 0.6849], ["O", "1a", 0.4075, 0.5149, 0.177], ["O", "1a", 0.5758, 0.5197, 0.6834], ["O", "1a", 0.7077, 0.8798, 0.2036], ["O", "1a", 0.8881, 0.9364, 0.6721]], "relaxed_in": "r²SCAN+U (U = 2.4 eV on Ni and 1.7 eV on Mn)", "starting_structure": "a calculated one from the Alexandria database"}, "ground_state": {"method": "r²SCAN+U", "program": "our DFT code", "energy_above_hull_meV_per_atom": 34, "magnetic_order": "ferrimagnetic"}, "notes_on_the_results": {"notes": ["The remaining notes are on the crystal's structure and ground state.", "The electrons with a U may settle in several states, and this is the lowest that a search found in this cell."]}, "run_times": {"this_property": ["Our DFT code, r²SCAN+U single point with density of states (10 atoms, 252 k-points, 2,184-point k-mesh for the density of states, spin-polarised): 2.7 min on 16 vCPUs (AMD EPYC)."]}}